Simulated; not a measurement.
{"formula": "Li4PuO5", "space_group": "I4/m", "property": "refractive index and optical absorption", "method": {"name": "r²SCAN by independent particles, moved to HSE06's gap, without excitons, local fields, phonons or spin–orbit coupling", "program": "dft", "known_error": "We have no test on magnets, and in our tests on 54 other crystals with direct gaps over 1.2 eV, it missed the refractive index measured below the gap by 3% on average."}, "notes": ["Spin–orbit coupling, which is left out, splits a partly filled f shell, and may change the gap and this spectrum markedly.", "The onsets share the error of HSE06's gap. We have no test on such magnets, and in our tests on four magnetic dioxides of actinides HSE06 missed the measured gap by 0.3 eV on average.", "The remaining notes are on the crystal's structure and ground state.", "A partly filled 5f shell has several states in r²SCAN, and a calculation can end in one that is up to 0.1 eV per atom above the lowest, with another gap and another ranking of the magnetic orders.", "r²SCAN puts the filled 5f levels of plutonium too high and the empty ones too low, so the real gap may be much wider than r²SCAN's, as it was by 1.5 to 2 eV in our tests of three dioxides.", "With spin–orbit coupling a gap in r²SCAN is usually too narrow, so it needn't be nearer the real one than the gap without.", "r²SCAN can choose the wrong magnetic order, or give one to a crystal that really has none."], "caution": "Some of these results are doubtful; see the notes after them.", "structure": {"cell": {"a": 6.62, "c": 4.438}, "sites": [["Li", "8h", 0.1922, 0.4135, 0], ["Pu", "2a", 0, 0, 0], ["O", "2b", 0, 0, 0.5], ["O", "8h", 0.0874, 0.7133, 0]], "relaxed_in": "r²SCAN", "starting_structure": "a calculated one from the Alexandria database"}, "values": {"refractive_index_at_long_wavelengths": 2.04, "electronic_permittivity": 4.14, "refractive_index_at_589_nm": 2.1, "refractive_index_at_589_nm_by_polarisation": {"across c": 2.15, "along c": 1.99}, "birefringence_at_long_wavelengths": 0.163, "birefringence_at_589_nm": 0.177, "abbe_number": 22, "onset_of_direct_absorption_at_1_per_μm_eV": 2.94, "onset_above_band_gap_eV": 0.13, "onset_of_direct_absorption_at_10_per_μm_eV": 4.32, "direct_absorption_at_589_nm_per_μm": 0, "efficiency_of_an_ideal_solar_cell_0.5_μm_thick_by_direct_absorption_percent": 2.9}, "ground_state": {"method": "r²SCAN", "program": "dft", "energy_above_hull_meV_per_atom": 0, "magnetic_order": "antiferromagnetic"}, "notes_on_the_results": {"notes": ["Every transition is moved up by 1.90 eV, which makes the least direct gap 2.87 eV, as in HSE06. The band gap in HSE06 is 2.81 eV, and without phonons nothing is absorbed between the two.", "The transition across r²SCAN's least direct gap is forbidden or nearly so: its Kane energy 2|p|²/m is under 0.01 eV. No transition at that point up to 3.0 eV higher has a mean Kane energy of 1 eV.", "Some polarisation reaches 1 per μm at 2.91 eV, and each has done so by 3.82 eV. But they don't all reach it at once until 4.01 eV.", "Up to 10 eV, the mean ε₂, smoothed by 0.1 eV, has peaks of 0.20 at 3.2 eV and 5.5 at 7.6 eV.", "Sunlight (AM1.5G) offers 3.0 mA/cm² above the band gap of 2.81 eV, of which a film 500 nm thick on a mirror, with no reflection at its front, absorbs 1.3 by direct transitions. With only the radiative loss of a perfect absorber with that gap, a film's efficiency would be 2.9%. That is as uncertain as the absorption near the edge.", "The shift exceeds the gap that it corrects, so the strength of the absorption near the edge is uncertain. Where that absorption is strong, the index is uncertain too, even at long wavelengths. In a magnet one shift for all transitions is crude, and those within an ion's own shell, which colour many such crystals, are missing. Its magnetic order, with its orbitals, has less symmetry than the given structure, and so adds to any difference between polarisations. Domains, or warmth, would average that part out. With Pu, spin–orbit coupling could lower the edge by anything from almost nothing to about 1.2 eV, and no value from this spectrum is corrected for that. If p, d or f levels of Pu form a band edge, spin–orbit coupling mixes them, which can brighten a weak or forbidden transition, though not one that parity forbids, and can shrink the spread between polarisations. r²SCAN misplaces the f levels of Pu, so the transitions from or to them are unreliable.", "The order of its spins splits polarisations that the given structure makes alike, so the spread of the onsets is unsure, and the birefringence may owe something to that order.", "The remaining notes are on the crystal's structure and ground state.", "The ground state's moments on plutonium are the spins alone, without the orbital moments that spin–orbit coupling brings. The real moments on plutonium, and their order, may be quite different, or they may vanish.", "In its magnetic order, a distortion strains the crystal by up to 0.5% and shifts atoms by up to 0.02 Å, which is averaged out in the structure that is given."]}, "run_times": {"this_property": ["HSE06 single point with band energies, 2 runs (20 atoms, 40 k-points, bands at 5 k-points, spin-polarised): 5.3 to 5.8 min each on 16 vCPUs (AMD EPYC).", "PBEsol+U single point, 2 runs (20 atoms, 18 k-points, spin-polarised): 5 to 6 s each on 4 vCPUs (AMD EPYC).", "PBEsol+U search for the lowest filling of the orbitals (20 atoms, 18 k-points, spin-polarised, light settings): 19 s on 4 vCPUs (AMD EPYC).", "r²SCAN single point with independent-particle optics, 2 runs (20 atoms, 216 k-points, spin-polarised): 33 s (1 k-point for the optics, 49 empty bands) and 11 min (73 empty bands, k·p interpolation between the k-points) on 16 vCPUs (AMD EPYC).", "Together these used 6.1 vCPU-hours."]}}